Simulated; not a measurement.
{"series": "Ions by the loss of OMe from MoClₙ(OMe), in the gas", "what_changes": "the number of Cl ligands, n", "about": "These values are gathered from the members' own records, and the series may have further members that aren't given here. A pair of members is compared in the methods that have both. The methods disagree on it if two put it in opposite orders, each by more than any stated margin, and it's otherwise too close to tell if one is within that margin. Signs are counted likewise. A percentage is null where the mean size is within the margin. Agreement between methods doesn't show that they're right.", "quantities": [{"quantity": "the threshold at 0 K of dissociative attachment, with the electron on what is lost, in eV", "methods_and_checks": ["A threshold is the least energy that an electron has to bring for the parts at rest, with no barrier or resonance calculated, and a negative one means that the step gives out energy. Single points in PySCF, in a triple-zeta basis with diffuse functions (quadruple zeta for CCSD(T)), on ωB97X-D3(BJ) structures, with a shared spin–orbit shift and, unless the value is vertical, zero-point energy. A member may never have been made. Each ion has the lowest form that any start reached. Other isomers weren't searched for, and may lie lower. Thresholds of attachment aren't checked against measurements."], "members": [{"member": "e⁻ + Mo(OMe) → Mo + OCH3⁻", "ωB97M-V": 1.55, "PBE0-D3(BJ)": 1.5, "r²SCAN-D4": 1.53, "B2GP-PLYP-D3(BJ)": 1.64, "CCSD(T)": 1.52}, {"member": "e⁻ + MoCl(OMe) → MoCl + OCH3⁻", "ωB97M-V": 2.04, "PBE0-D3(BJ)": 2.03, "r²SCAN-D4": 2.07, "B2GP-PLYP-D3(BJ)": 2.17, "CCSD(T)": 2.12}, {"member": "e⁻ + MoCl2(OMe) → MoCl2 + OCH3⁻", "ωB97M-V": 2.32, "PBE0-D3(BJ)": 2.34, "r²SCAN-D4": 2.39, "B2GP-PLYP-D3(BJ)": 2.47, "CCSD(T)": 2.4}, {"member": "e⁻ + MoCl3(OMe) → MoCl3 + OCH3⁻", "ωB97M-V": 1.72, "PBE0-D3(BJ)": 1.78, "r²SCAN-D4": 1.93, "B2GP-PLYP-D3(BJ)": 1.94, "CCSD(T)": 1.81}, {"member": "e⁻ + MoCl4(OMe) → MoCl4 + OCH3⁻", "ωB97M-V": 0.65, "PBE0-D3(BJ)": 0.74, "r²SCAN-D4": 0.88, "B2GP-PLYP-D3(BJ)": 0.98, "CCSD(T)": 0.87}], "agreement": {"margin": 0.05, "all methods": {"on_each_member's_sign": {"agree": 5, "disagree": 0}, "on_each_pair's_order": {"agree": 10, "disagree": 0}}, "PBE0-D3(BJ) against ωB97M-V": {"on_each_member's_sign": {"agree": 5, "disagree": 0}, "on_each_pair's_order": {"agree": 10, "disagree": 0}, "mean_difference": 0.022, "mean_absolute_difference_as_percent_of_the_mean_size": 2.8, "mean_absolute_difference_in_changes_between_members_as_percent_of_their_mean_size": 9.1}, "r²SCAN-D4 against ωB97M-V": {"on_each_member's_sign": {"agree": 5, "disagree": 0}, "on_each_pair's_order": {"agree": 10, "disagree": 0}, "mean_difference": 0.104, "mean_absolute_difference_as_percent_of_the_mean_size": 6.8, "mean_absolute_difference_in_changes_between_members_as_percent_of_their_mean_size": 17.8}, "B2GP-PLYP-D3(BJ) against ωB97M-V": {"on_each_member's_sign": {"agree": 5, "disagree": 0}, "on_each_pair's_order": {"agree": 10, "disagree": 0}, "mean_difference": 0.184, "mean_absolute_difference_as_percent_of_the_mean_size": 11.1, "mean_absolute_difference_in_changes_between_members_as_percent_of_their_mean_size": 14.9}, "CCSD(T) against ωB97M-V": {"on_each_member's_sign": {"agree": 5, "disagree": 0}, "on_each_pair's_order": {"agree": 10, "disagree": 0}, "mean_difference": 0.088, "mean_absolute_difference_as_percent_of_the_mean_size": 6.0, "mean_absolute_difference_in_changes_between_members_as_percent_of_their_mean_size": 13.3}}}, {"quantity": "the threshold at 0 K of dissociative ionisation, in eV", "methods_and_checks": ["A threshold is the least energy that an electron has to bring for the parts at rest, with no barrier or resonance calculated, and a negative one means that the step gives out energy. Single points in PySCF, in a triple-zeta basis with diffuse functions (quadruple zeta for CCSD(T)), on ωB97X-D3(BJ) structures, with a shared spin–orbit shift and, unless the value is vertical, zero-point energy. A member may never have been made. Each ion has the lowest form that any start reached. Other isomers weren't searched for, and may lie lower. The check that follows covers only the members that are marked as within it. On 16 measured thresholds of dissociative ionisation (of halomethanes, three hydrides and three carbonyls), ωB97M-V is off by a mean of 0.25 eV (2.1%), which passes the limit of 3% that was set beforehand, as do its trends."], "members": [{"member": "e⁻ + Mo(OMe) → Mo⁺ + OCH3 + 2 e⁻", "ωB97M-V": 9.93, "PBE0-D3(BJ)": 10.07, "r²SCAN-D4": 10.4, "B2GP-PLYP-D3(BJ)": 10.11, "CCSD(T)": 10.15}, {"member": "e⁻ + MoCl(OMe) → MoCl⁺ + OCH3 + 2 e⁻", "ωB97M-V": 11.5, "PBE0-D3(BJ)": 11.54, "r²SCAN-D4": 11.77, "B2GP-PLYP-D3(BJ)": 11.7, "CCSD(T)": 11.81}, {"member": "e⁻ + MoCl2(OMe) → MoCl2⁺ + OCH3 + 2 e⁻", "ωB97M-V": 12.48, "PBE0-D3(BJ)": 12.35, "r²SCAN-D4": 12.3, "B2GP-PLYP-D3(BJ)": 12.53, "CCSD(T)": 12.56}, {"member": "e⁻ + MoCl3(OMe) → MoCl3⁺ + OCH3 + 2 e⁻", "ωB97M-V": 12.29, "PBE0-D3(BJ)": 12.13, "r²SCAN-D4": 12.09, "B2GP-PLYP-D3(BJ)": 12.3, "CCSD(T)": 12.33}, {"member": "e⁻ + MoCl4(OMe) → MoCl4⁺ + OCH3 + 2 e⁻", "ωB97M-V": 11.08, "PBE0-D3(BJ)": 10.92, "r²SCAN-D4": 10.89, "B2GP-PLYP-D3(BJ)": 11.09, "CCSD(T)": 11.21}], "agreement": {"margin": 0.05, "all methods": {"on_each_member's_sign": {"agree": 5, "disagree": 0}, "on_each_pair's_order": {"agree": 10, "disagree": 0}}, "PBE0-D3(BJ) against ωB97M-V": {"on_each_member's_sign": {"agree": 5, "disagree": 0}, "on_each_pair's_order": {"agree": 10, "disagree": 0}, "mean_difference": -0.054, "mean_absolute_difference_as_percent_of_the_mean_size": 1.1, "mean_absolute_difference_in_changes_between_members_as_percent_of_their_mean_size": 12.7}, "r²SCAN-D4 against ωB97M-V": {"on_each_member's_sign": {"agree": 5, "disagree": 0}, "on_each_pair's_order": {"agree": 10, "disagree": 0}, "mean_difference": 0.034, "mean_absolute_difference_as_percent_of_the_mean_size": 2.3, "mean_absolute_difference_in_changes_between_members_as_percent_of_their_mean_size": 28.5}, "B2GP-PLYP-D3(BJ) against ωB97M-V": {"on_each_member's_sign": {"agree": 5, "disagree": 0}, "on_each_pair's_order": {"agree": 10, "disagree": 0}, "mean_difference": 0.09, "mean_absolute_difference_as_percent_of_the_mean_size": 0.8, "mean_absolute_difference_in_changes_between_members_as_percent_of_their_mean_size": 8.7}, "CCSD(T) against ωB97M-V": {"on_each_member's_sign": {"agree": 5, "disagree": 0}, "on_each_pair's_order": {"agree": 10, "disagree": 0}, "mean_difference": 0.156, "mean_absolute_difference_as_percent_of_the_mean_size": 1.4, "mean_absolute_difference_in_changes_between_members_as_percent_of_their_mean_size": 10.8}}}, {"quantity": "the threshold at 0 K of dissociative attachment, with the electron on what remains, in eV", "methods_and_checks": ["A threshold is the least energy that an electron has to bring for the parts at rest, with no barrier or resonance calculated, and a negative one means that the step gives out energy. Single points in PySCF, in a triple-zeta basis with diffuse functions (quadruple zeta for CCSD(T)), on ωB97X-D3(BJ) structures, with a shared spin–orbit shift and, unless the value is vertical, zero-point energy. A member may never have been made. Each ion has the lowest form that any start reached. Other isomers weren't searched for, and may lie lower. Thresholds of attachment aren't checked against measurements."], "members": [{"member": "e⁻ + Mo(OMe) → Mo⁻ + OCH3", "ωB97M-V": 2.39, "PBE0-D3(BJ)": 2.53, "r²SCAN-D4": 2.6, "B2GP-PLYP-D3(BJ)": 2.57, "CCSD(T)": 2.36}, {"member": "e⁻ + MoCl(OMe) → MoCl⁻ + OCH3", "note": "The quintet of MoCl⁻ lies too close to its septet to be sure of its spin.", "ωB97M-V": 2.38, "PBE0-D3(BJ)": 2.27, "r²SCAN-D4": 2.28, "B2GP-PLYP-D3(BJ)": 2.59, "CCSD(T)": 2.44}, {"member": "e⁻ + MoCl2(OMe) → MoCl2⁻ + OCH3", "ωB97M-V": 1.43, "PBE0-D3(BJ)": 1.34, "r²SCAN-D4": 1.44, "B2GP-PLYP-D3(BJ)": 1.61, "CCSD(T)": 1.5}, {"member": "e⁻ + MoCl3(OMe) → MoCl3⁻ + OCH3", "ωB97M-V": 0.66, "PBE0-D3(BJ)": 0.76, "r²SCAN-D4": 1.01, "B2GP-PLYP-D3(BJ)": 1.04, "CCSD(T)": 0.87}, {"member": "e⁻ + MoCl4(OMe) → MoCl4⁻ + OCH3", "note": "ωB97M-V is 0.40 eV from CCSD(T) for this value, so the main value is unsure. CCSD(T) is unsure, since its triples move it by 0.82 eV for this value.", "ωB97M-V": -0.81, "PBE0-D3(BJ)": -0.58, "r²SCAN-D4": -0.23, "B2GP-PLYP-D3(BJ)": -0.18, "CCSD(T)": -0.42}], "agreement": {"margin": 0.05, "all methods": {"on_each_member's_sign": {"agree": 5, "disagree": 0}, "on_each_pair's_order": {"agree": 9, "disagree": 1}}, "PBE0-D3(BJ) against ωB97M-V": {"on_each_member's_sign": {"agree": 5, "disagree": 0}, "on_each_pair's_order": {"agree": 9, "disagree": 0, "too_close_to_tell": 1}, "mean_difference": 0.054, "mean_absolute_difference_as_percent_of_the_mean_size": 8.7, "mean_absolute_difference_in_changes_between_members_as_percent_of_their_mean_size": 11.2}, "r²SCAN-D4 against ωB97M-V": {"on_each_member's_sign": {"agree": 5, "disagree": 0}, "on_each_pair's_order": {"agree": 9, "disagree": 0, "too_close_to_tell": 1}, "mean_difference": 0.21, "mean_absolute_difference_as_percent_of_the_mean_size": 16.3, "mean_absolute_difference_in_changes_between_members_as_percent_of_their_mean_size": 20.9}, "B2GP-PLYP-D3(BJ) against ωB97M-V": {"on_each_member's_sign": {"agree": 5, "disagree": 0}, "on_each_pair's_order": {"agree": 9, "disagree": 0, "too_close_to_tell": 1}, "mean_difference": 0.316, "mean_absolute_difference_as_percent_of_the_mean_size": 20.6, "mean_absolute_difference_in_changes_between_members_as_percent_of_their_mean_size": 13.5}, "CCSD(T) against ωB97M-V": {"on_each_member's_sign": {"agree": 5, "disagree": 0}, "on_each_pair's_order": {"agree": 9, "disagree": 0, "too_close_to_tell": 1}, "mean_difference": 0.14, "mean_absolute_difference_as_percent_of_the_mean_size": 9.9, "mean_absolute_difference_in_changes_between_members_as_percent_of_their_mean_size": 12.2}}}]}